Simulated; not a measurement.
{"molecule": "In(CH2Ph)Cl2", "what": "The cross section and rate for the ionisation of (benzyl)dichloroindium by electrons, with its polarisability, in the gas", "formula": "C7H7Cl2In", "ligands": {"CH2Ph": "benzyl"}, "about": "Each species is calculated as one molecule in vacuum, in its lowest form found. Molecules are chosen to fill series, and some have never been made.", "series": ["The ions of M(CH2Ph)Cl2, in the gas", "The ions of InCl2X, in the gas"], "method": {"structure": "The lowest form found of the neutral, a singlet, from starts that the learned potential OrbMol-v2 proposed. It was relaxed in ωB97X-D3(BJ), in PySCF.", "cross_section": "The binary-encounter-Bethe (BEB) model of Kim and Rudd (Phys. Rev. A 50, 3954), a formula with no fitted constant, on the binding and kinetic energies of Hartree–Fock orbitals from PySCF 2.15.1. Those are in def2-TZVP. The level with the largest share (99%) of the orbital that ωB97X-D3(BJ)'s ion lacks is moved to ωB97M-V's vertical ionisation energy, as is any that lies above that, and the others keep Hartree–Fock's energies, which are often too deep. The rates depend strongly on those levels, so they're rougher than the peak. It's the total over all the ions that a collision gives, but leaves out excitation followed by autoionisation. Orbitals of like energies are listed together. Atoms beyond Ne have that basis uncontracted, and SBKJC core potentials, after Huo and Kim (Chem. Phys. Lett. 319, 576). Ionisation from those cores is left out.", "on_G₀W₀'s_levels": "The same sum, on ωB97X-D3(BJ)'s orbitals in that basis, with their binding energies from PySCF's G₀W₀ (density-fitted, by analytic continuation), and with no level moved. Each estimates a band of the photoelectron spectrum, without spin–orbit coupling, though beyond about 20 eV a real band often breaks up into satellites. Levels that DFT puts deeper than 40 eV only keep DFT's energies, and are marked so. A level's make-up is Löwdin's, in the free atoms' orbitals.", "dipole_and_polarisability": "ωB97M-V without its VV10 term, in PySCF, with all electrons in x2c-TZVPPall and diffuse functions. The polarisability is the electronic part alone, from the dipole in small static fields."}, "checks_against_measurements": ["On 13 measured peak cross sections of main-group molecules (etchants, CO2 and halides of Si, Ga, Ge and Sn), BEB on Hartree–Fock's levels is off by a mean of 1.54 Å² (20.6%), and it misses the limits that were set beforehand (20% in values, 50% in their differences, and 85% of those with the right sign). Its mean signed error is -9.8%, and its largest is 3.71 Å². Its differences between related molecules are 38% off, and 10 of the 11 that are clearly not zero have the right sign. On those 13, BEB on G₀W₀'s levels is off by 22.7%, and misses the limits too. On 7 more (alcohols, oxides of nitrogen and C2H2), which are too few to judge, the two are off by 12.5% and 20.6%, or 16.1% and 19.5% with a rough value for SiMe4.", "The rates, and the cross sections away from the peak, aren't checked.", "On 240 measured photoelectron bands up to 20 eV, of 50 small closed-shell molecules with no metal (matched in order), G₀W₀ is off by a mean of 0.24 eV (1.6%) and at most 1.0 eV, which passes the limit of 3% that was set beforehand. On 58 measured first bands of closed shells, many with heavy atoms, G₀W₀ is off by a mean of 0.15 eV (1.3%) and at most 0.5 eV, which passes the limit of 3% that was set beforehand. Radicals' aren't checked.", "On 16 measured polarisabilities (of hydrides, halides, three metallocenes and OsO4), ωB97M-V is off by a mean of 0.31 Å³ (3.6%), which passes the limit of 6% that was set beforehand, as do its trends. It had no case like this one, so this counts as unchecked."], "vertical_ionisation_energy_eV": {"ωB97M-V": 8.71, "PBE0-D3(BJ)": 8.58, "r²SCAN-D4": 8.47, "B2GP-PLYP-D3(BJ)": 8.77}, "Hartree–Fock_orbitals_[binding_eV,kinetic_eV,electrons]": [[8.8, 30.4, 2, "moved to the ionisation energy"], [9.6, 27.9, 2], [11.7, 28.9, 2], [12.1, 24.2, 4], [12.5, 22.1, 2], [12.8, 23.2, 2], [13.0, 25.8, 2], [13.7, 36.9, 4], [14.3, 25.5, 2], [15.4, 31.6, 2], [15.6, 24.8, 2], [16.1, 31.9, 4], [17.7, 34.9, 4], [19.2, 26.9, 2], [22.0, 38.6, 2], [22.8, 38.2, 2], [25.4, 42.3, 2], [27.9, 42.2, 2], [27.9, 58.7, 4], [28.6, 62.2, 2], [29.3, 122.3, 4], [29.6, 94.8, 2], [30.1, 77.8, 4], [31.8, 39.3, 2], [98.7, 89.6, 6], [145.9, 59.7, 2], [306.2, 435.9, 14]], "BEB_cross_section_Å²": {"10 eV": 0.313, "12 eV": 1.05, "15 eV": 3.59, "20 eV": 8.82, "30 eV": 16.2, "50 eV": 22.7, "70 eV": 24.1, "100 eV": 23.5, "200 eV": 18.7, "500 eV": 11.1, "1000 eV": 6.77}, "its_peak": {"eV": 74, "Å²": 24.1}, "BEB_rate_coefficient_for_Maxwellian_electrons_m³_per_s": {"kT = 2 eV": {"value": 6.6e-16, "with_the_methods'_highest_and_lowest_ionisation_energies": [6.5e-16, 7.1e-16]}, "kT = 3 eV": {"value": 5.1e-15, "with_the_methods'_highest_and_lowest_ionisation_energies": [5e-15, 5.3e-15]}, "kT = 5 eV": {"value": 3.2e-14, "with_the_methods'_highest_and_lowest_ionisation_energies": [3.2e-14, 3.3e-14]}, "kT = 10 eV": {"value": 1.7e-13, "with_the_methods'_highest_and_lowest_ionisation_energies": [1.7e-13, 1.7e-13]}}, "on_G₀W₀'s_levels": {"G₀W₀_levels_[binding_eV,kinetic_eV,electrons,make-up]": [[8.8, 32.5, 2, "84% C 2p"], [9.6, 30.0, 2, "98% C 2p"], [11.1, 28.7, 2, "64% Cl 3p, 32% C 2p"], [11.3, 24.6, 4, "99% Cl 3p"], [11.7, 22.4, 2, "90% Cl 3p"], [11.9, 25.9, 2, "47% Cl 3p, 41% C 2p"], [12.2, 28.1, 2, "77% Cl 3p"], [12.5, 37.1, 4, "68% C 2p, 23% H 1s"], [13.2, 25.6, 2, "68% C 2p, 20% Cl 3p"], [14.1, 33.1, 2, "66% C 2p, 29% H 1s"], [14.4, 33.9, 2, "70% C 2p"], [14.7, 23.7, 2, "40% C 2p, 27% Cl 3p"], [14.8, 33.2, 2, "72% C 2p, 24% H 1s"], [15.9, 35.2, 4, "64% C 2p, 23% H 1s"], [17.4, 27.6, 2, "61% C 2p, 27% H 1s"], [19.4, 39.1, 2, "51% C 2p, 28% C 2s"], [20.0, 38.8, 2, "53% C 2p, 29% C 2s"], [22.0, 44.5, 2, "44% C 2s, 28% C 2p"], [23.6, 70.4, 2, "47% In 4d, 45% Cl 3s"], [23.8, 43.1, 2, "58% C 2s, 27% C 2p"], [24.3, 75.3, 4, "47% In 4d"], [25.4, 79.6, 2, "52% In 4d, 28% C 2s"], [25.5, 120.4, 4, "99% In 4d"], [25.7, 62.2, 4, "48% In 4d, 44% Cl 3s"], [26.8, 39.8, 2, "72% C 2s"], [86.3, 89.8, 6, "100% In 4p", "DFT's"], [129.4, 60.5, 2, "99% In 4s", "DFT's"], [280.2, 435.4, 14, "99% C 1s", "DFT's"]], "BEB_cross_section_Å²": {"10 eV": 0.277, "12 eV": 1.24, "15 eV": 4.6, "20 eV": 10.7, "30 eV": 19.2, "50 eV": 26.1, "70 eV": 27.4, "100 eV": 26.5, "200 eV": 21.0, "500 eV": 12.3, "1000 eV": 7.51}, "its_peak": {"eV": 72, "Å²": 27.4}, "BEB_rate_coefficient_for_Maxwellian_electrons_m³_per_s": {"kT = 2 eV": 7.8e-16, "kT = 3 eV": 6.2e-15, "kT = 5 eV": 3.9e-14, "kT = 10 eV": 2e-13}, "agreement": "Its first level, at 8.82 eV, is 1% above ωB97M-V's vertical ionisation energy. Its peak is 14% above that on Hartree–Fock's levels, and its rate at kT = 3 eV is 21% above theirs."}, "in_ωB97M-V": {"dipole_moment_D": 3.63, "mean_polarisability_Å³": 22.0}, "atoms_in_ωB97X-D3(BJ)_Å": "In 0.000 0.000 0.000; C 1.791 -2.414 -2.066; C 1.516 -3.584 -2.775; C 0.589 -3.574 -3.819; C -0.061 -2.383 -4.148; C 0.213 -1.213 -3.440; C 1.148 -1.210 -2.393; C 1.410 0.044 -1.597; H 2.517 -2.433 -1.247; H 2.030 -4.512 -2.507; H 0.373 -4.491 -4.374; H -0.790 -2.363 -4.964; H -0.304 -0.284 -3.703; H 2.423 0.064 -1.174; H 1.246 0.954 -2.190; Cl -2.167 0.786 -0.185; Cl 0.406 -1.007 2.042", "run_times": ["ωB97X-D3(BJ) relaxations of a neutral species, with its vibrations, and its single points in four functionals and with spin–orbit coupling, and its ions at that structure, its Hartree–Fock orbitals and its dipole in small fields, in PySCF (17 atoms): 863 s on 16 vCPUs (AMD EPYC).", "ωB97X-D3(BJ) single points of a neutral and its cation, with the neutral's Hartree–Fock orbitals and G0W0 levels, in PySCF (17 atoms): 375 s on 16 vCPUs (AMD EPYC)."]}